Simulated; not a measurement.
{"material": "amorphous SiO₂/largely crystalline HfO₂ with an oxide layer of 50% Pb and 50% Ti", "family": "dipole layers between amorphous silica and largely crystalline hafnia", "design": {"dopant": "Ti", "codopant": "Pb", "share": 50}, "added_cations_1e14_per_cm2": {"Pb": 3.63, "Ti": 3.63}, "method": "Learned potentials made this structure. NEP89 quenched the two films, and PET-MAD relaxed them, and then, with every mass set to 25 u, melted the middle of the stack at 5000 K, held it at 3200 K for 4.5 ps, cooled it to 1400 K in 9 ps and then to 100 K, and relaxed it. r²SCAN at 500 eV (PAW, Γ point, dipole correction) then relaxed it for up to 12 steps, towards 0.12 eV/Å. Atoms tagged 0 stayed where the potentials put them, and those tagged 2 moved as one body. The undoped stacks' and crystalline oxides' values were calculated beforehand in the DFT code, with the same PAW files. A threshold shift is the vacuum step of a blank, which is the same stack with a layer of HfO₂, less this stack's.", "check_against_measurements": "This method missed its check: for six elements, differences between mean shifts were 0.32 V off, where 0.25 was allowed and predicting no change gives 0.44. That supports a large change's direction, and not its size. The other quantities are unchecked. No measured shift was compared for Pb. Measured with Ti alone, in other stacks: about +0.25 V for 1 nm of its oxide (Maeng et al., Applied Physics Letters 96, 082905, 2010).", "limits": "There is no silicon channel, gate metal or fixed charge, and the layer was put at the interface by hand. The potentials have no explicit long-range electrostatics. PET-MAD's energies favour large dipoles more than r²SCAN's do, so it probably exaggerates differences between layers. The slab's free faces can set its gap. The melt's height is fixed by an assumed volume for each oxide, which the added thickness mostly repeats.", "note": "This is one small glass. Its step scatters from glass to glass by 0.6 to 1.2 V, depending on the layer, so only the mean of many is a prediction. A state's shares are as the DFT code divides it among the atoms, and another division would give other shares.", "zero_of_the_shifts": "The blank only adds HfO₂ to HfO₂, which should shift nothing, yet its vacuum step lies 0.26 ± 0.05 V from that of the stack with no layer, for an unknown cause. So the zero of these shifts is unsure by about that much, and those from the blank were mostly more negative than the measured ones.", "threshold_shift_of_all_cells_V": {"mean": -0.456, "standard_error": 0.061, "cells": 127, "mean_from_the_stack_with_no_layer": -0.196}, "r2SCAN": {"vacuum_step_hafnia_less_silica_eV": -0.846, "slab_gap_eV": 2.914, "highest_filled_state_shares": {"Si": 0.0, "O": 0.8, "Hf": 0.06, "Pb": 0.14, "Ti": 0.0}, "lowest_empty_state_shares": {"Si": 0.01, "O": 0.2, "Hf": 0.04, "Pb": 0.02, "Ti": 0.73}, "threshold_shift_V": -0.987, "largest_force_left_eV_per_angstrom": 0.085, "dopants": {"Pb": {"effective_coordination_number": 3.86, "oxygen_bond_angstrom": 2.39, "share_of_its_oxygens_on_Si": 0.44, "share_of_its_oxygens_on_Hf": 0.61}, "Ti": {"effective_coordination_number": 4.84, "oxygen_bond_angstrom": 1.897, "share_of_its_oxygens_on_Si": 0.57, "share_of_its_oxygens_on_Hf": 0.43}}, "Si_O_Si_bridges": 40, "oxygens_on_one_Si": 16, "O_O_bonds": 0}, "structure_from_the_learned_potentials": {"cell_angstrom": [10.5, 10.5, 30.0], "elements": "Si O O O O Si O Si O O O O O O O O Si O O O O Si Si O Si Si Si Si O O O O O O O O O Si O O O Si Si O O O Si O Si Si Si Si O O Si O O O O O O O Si Si O O Si Si O Si O O Hf O O O Hf O O Hf O Hf Hf Hf O O O Hf Hf Hf O O O O O O O O O O O Hf O Hf Hf O O O Hf Hf O Hf O Hf O O O O O Hf Hf O O O O O Hf O O O O Hf Hf O Hf O O O O O O O Hf Hf Pb O O O Ti O Pb Ti O O O Pb O Pb O Ti O Ti O O", "tags": "11111001100110100000000001110111011111111100100110011011011010110000000121211111112121121212121212212222112111111121222221222111221221112222122211111111111111111111", "positions_angstrom": [[2.639, 9.588, 11.213], [5.298, 6.323, 12.228], [8.055, 2.768, 10.423], [2.611, 7.966, 11.105], [3.99, 10.362, 10.71], [8.188, 0.898, 7.135], [1.486, 5.811, 5.486], [2.801, 4.644, 13.734], [1.309, 8.282, 14.908], [5.612, 6.841, 7.482], [10.018, 4.666, 8.745], [7.65, 2.083, 15.942], [3.256, 8.742, 16.448], [2.063, 1.444, 8.106], [8.747, 9.094, 10.722], [3.98, 1.221, 6.157], [5.26, 0.381, 6.728], [0.76, 6.857, 7.801], [5.217, 0.581, 8.328], [10.128, 4.132, 6.239], [8.543, 2.496, 7.461], [6.962, 6.324, 8.281], [1.515, 7.2, 6.395], [6.756, 0.891, 6.323], [4.861, 9.972, 9.436], [2.587, 6.341, 11.025], [9.433, 2.156, 10.897], [8.104, 3.083, 14.824], [9.312, 0.175, 6.16], [10.48, 9.419, 12.71], [8.189, 4.689, 15.401], [3.869, 5.79, 10.183], [3.102, 7.544, 6.608], [8.994, 0.91, 11.91], [5.691, 5.662, 15.011], [4.212, 3.94, 13.579], [6.277, 9.468, 10.058], [0.037, 3.696, 13.33], [1.511, 10.297, 10.3], [10.379, 1.654, 9.666], [7.592, 5.722, 13.021], [5.338, 5.501, 10.802], [1.259, 4.335, 6.199], [4.125, 8.691, 8.743], [1.35, 5.812, 10.136], [7.865, 5.227, 7.415], [2.407, 1.551, 6.475], [7.99, 9.371, 13.324], [7.974, 8.706, 14.831], [0.943, 5.465, 8.622], [9.067, 4.085, 7.494], [7.75, 9.151, 9.448], [10.089, 5.226, 13.632], [0.387, 9.993, 8.025], [9.031, 9.802, 12.15], [7.066, 3.171, 13.587], [1.448, 0.438, 5.779], [10.329, 3.163, 11.84], [6.457, 5.717, 9.675], [7.754, 7.709, 8.714], [2.87, 0.833, 18.755], [8.077, 10.421, 8.48], [8.661, 5.807, 14.16], [1.684, 8.24, 16.495], [0.643, 8.482, 5.842], [5.111, 9.277, 6.403], [0.287, 9.986, 6.402], [4.492, 8.036, 7.287], [2.027, 2.975, 5.742], [0.948, 0.635, 9.026], [1.867, 4.512, 7.702], [2.756, 5.401, 15.17], [8.475, 9.735, 22.976], [9.957, 4.418, 19.164], [4.594, 9.728, 24.462], [1.575, 3.516, 13.831], [1.759, 0.805, 20.435], [0.789, 9.364, 17.256], [1.352, 6.736, 17.063], [5.997, 4.981, 16.874], [7.622, 3.588, 18.309], [4.557, 6.592, 19.229], [0.64, 0.974, 24.073], [6.503, 1.594, 17.536], [7.36, 0.986, 22.693], [3.283, 6.398, 20.865], [5.465, 1.744, 19.319], [5.891, 0.981, 24.086], [0.992, 4.492, 20.41], [3.232, 6.219, 22.982], [1.2, 0.78, 14.936], [1.785, 9.721, 24.5], [5.292, 8.493, 19.107], [4.594, 6.223, 24.464], [5.136, 4.49, 19.796], [1.786, 6.219, 24.501], [8.827, 9.671, 15.865], [7.039, 6.235, 24.514], [1.789, 2.72, 24.5], [2.675, 3.023, 17.01], [4.644, 4.479, 22.498], [0.642, 7.972, 24.077], [4.64, 0.976, 22.501], [0.641, 4.472, 24.076], [1.008, 2.336, 16.174], [5.241, 3.199, 17.163], [4.597, 2.731, 24.455], [8.135, 2.916, 20.778], [9.227, 2.449, 19.124], [1.986, 7.991, 20.481], [2.919, 7.891, 18.788], [3.98, 9.66, 18.094], [0.554, 4.304, 16.496], [3.877, 2.954, 18.949], [9.887, 0.986, 22.489], [4.183, 5.736, 17.424], [9.891, 7.98, 22.493], [4.644, 7.971, 22.504], [9.844, 9.735, 24.447], [5.891, 4.481, 24.088], [8.477, 6.235, 22.982], [6.596, 6.042, 18.477], [7.362, 7.983, 22.696], [7.04, 2.733, 24.508], [7.037, 9.733, 24.505], [8.205, 6.283, 20.757], [7.15, 4.614, 20.052], [9.08, 8.48, 18.41], [2.113, 0.972, 22.685], [9.845, 6.23, 24.455], [2.948, 2.59, 20.775], [8.475, 2.736, 22.977], [3.23, 9.722, 22.983], [0.571, 9.492, 20.247], [9.314, 8.045, 20.347], [3.094, 9.751, 20.9], [9.889, 4.483, 22.492], [2.118, 7.97, 22.692], [7.362, 4.488, 22.698], [2.114, 4.471, 22.687], [0.432, 2.383, 20.272], [9.848, 2.731, 24.449], [5.893, 7.979, 24.091], [3.23, 2.723, 22.978], [6.057, 10.377, 20.666], [0.514, 6.583, 20.353], [5.341, 0.106, 17.067], [2.646, 9.939, 12.79], [5.894, 4.84, 13.297], [2.32, 4.582, 18.96], [6.396, 1.969, 11.597], [9.539, 9.984, 17.49], [8.33, 9.603, 20.914], [2.452, 5.683, 12.512], [8.19, 0.744, 18.443], [4.632, 7.789, 14.453], [8.819, 7.258, 14.858], [9.621, 5.932, 17.424], [5.635, 4.041, 11.423], [1.241, 9.804, 13.936], [9.688, 2.767, 14.423], [2.265, 5.004, 16.901], [6.487, 8.486, 15.305], [10.431, 1.489, 17.583]]}, "structure_after_r2SCAN": {"cell_angstrom": [10.5, 10.5, 30.0], "elements": "Si O O O O Si O Si O O O O O O O O Si O O O O Si Si O Si Si Si Si O O O O O O O O O Si O O O Si Si O O O Si O Si Si Si Si O O Si O O O O O O O Si Si O O Si Si O Si O O Hf O O O Hf O O Hf O Hf Hf Hf O O O Hf Hf Hf O O O O O O O O O O O Hf O Hf Hf O O O Hf Hf O Hf O Hf O O O O O Hf Hf O O O O O Hf O O O O Hf Hf O Hf O O O O O O O Hf Hf Pb O O O Ti O Pb Ti O O O Pb O Pb O Ti O Ti O O", "tags": "11111001100110100000000001110111011111111100100110011011011010110000000121211111112121121212121212212222112111111121222221222111221221112222122211111111111111111111", "positions_angstrom": [[2.641, 9.626, 11.213], [5.283, 6.376, 12.213], [8.113, 2.907, 10.395], [2.594, 8.011, 11.074], [3.984, 10.395, 10.688], [8.188, 0.898, 7.135], [1.486, 5.811, 5.486], [2.832, 4.757, 13.718], [1.298, 8.409, 14.892], [5.612, 6.841, 7.482], [10.018, 4.666, 8.745], [7.665, 2.261, 15.884], [3.28, 8.934, 16.382], [2.063, 1.444, 8.106], [8.769, 9.123, 10.703], [3.98, 1.221, 6.157], [5.26, 0.381, 6.728], [0.76, 6.857, 7.801], [5.217, 0.581, 8.328], [10.128, 4.132, 6.239], [8.543, 2.496, 7.461], [6.962, 6.324, 8.281], [1.515, 7.2, 6.395], [6.756, 0.891, 6.323], [4.861, 9.972, 9.436], [2.589, 6.391, 10.991], [9.466, 2.222, 10.843], [8.153, 3.221, 14.746], [9.312, 0.175, 6.16], [10.502, 9.55, 12.677], [8.308, 4.818, 15.288], [3.876, 5.854, 10.15], [3.102, 7.544, 6.608], [8.969, 0.981, 11.832], [5.779, 5.677, 15.028], [4.237, 4.043, 13.588], [6.275, 9.46, 10.056], [0.086, 3.77, 13.239], [1.503, 10.341, 10.32], [10.368, 1.671, 9.607], [7.581, 5.875, 12.965], [5.33, 5.551, 10.793], [1.259, 4.335, 6.199], [4.125, 8.691, 8.743], [1.356, 5.823, 10.125], [7.865, 5.227, 7.415], [2.407, 1.551, 6.475], [7.994, 9.457, 13.271], [8.054, 8.784, 14.77], [0.943, 5.465, 8.622], [9.067, 4.085, 7.494], [7.752, 9.15, 9.444], [10.107, 5.304, 13.428], [0.387, 9.993, 8.025], [9.044, 9.881, 12.106], [7.117, 3.288, 13.508], [1.448, 0.438, 5.779], [10.446, 3.164, 11.77], [6.462, 5.73, 9.676], [7.754, 7.709, 8.714], [2.846, 1.066, 18.665], [8.077, 10.421, 8.48], [8.725, 5.92, 14.037], [1.716, 8.419, 16.468], [0.643, 8.482, 5.842], [5.111, 9.277, 6.403], [0.287, 9.986, 6.402], [4.492, 8.036, 7.287], [2.027, 2.975, 5.742], [0.948, 0.635, 9.026], [1.867, 4.512, 7.702], [2.784, 5.587, 15.11], [8.583, 9.945, 22.876], [10.012, 4.628, 19.052], [4.702, 9.938, 24.362], [1.604, 3.624, 13.833], [1.778, 1.006, 20.377], [0.844, 9.569, 17.22], [1.393, 6.916, 17.055], [6.08, 5.065, 16.922], [7.631, 3.838, 18.209], [4.621, 6.801, 19.123], [0.748, 1.184, 23.973], [6.498, 1.69, 17.444], [7.468, 1.196, 22.593], [3.384, 6.611, 20.77], [5.446, 1.781, 19.213], [6.0, 1.191, 23.986], [1.039, 4.677, 20.325], [3.34, 6.43, 22.882], [1.267, 0.924, 14.876], [1.893, 9.932, 24.4], [5.341, 8.728, 18.997], [4.702, 6.433, 24.364], [5.201, 4.624, 19.67], [1.895, 6.429, 24.4], [8.907, 9.795, 15.763], [7.148, 6.445, 24.414], [1.898, 2.93, 24.4], [2.71, 3.22, 16.91], [4.752, 4.689, 22.398], [0.751, 8.182, 23.977], [4.749, 1.186, 22.401], [0.75, 4.682, 23.976], [1.062, 2.52, 16.062], [5.252, 3.3, 17.121], [4.706, 2.941, 24.355], [8.195, 3.119, 20.664], [9.26, 2.677, 18.984], [2.066, 8.188, 20.405], [2.978, 8.095, 18.699], [3.993, 9.889, 18.032], [0.59, 4.489, 16.405], [3.895, 3.094, 18.858], [9.995, 1.196, 22.389], [4.242, 5.887, 17.353], [10.0, 8.19, 22.393], [4.753, 8.181, 22.404], [9.953, 9.945, 24.347], [5.999, 4.692, 23.988], [8.586, 6.445, 22.882], [6.623, 6.27, 18.46], [7.471, 8.193, 22.596], [7.148, 2.943, 24.408], [7.145, 9.943, 24.405], [8.283, 6.492, 20.675], [7.194, 4.824, 20.019], [9.135, 8.666, 18.314], [2.222, 1.182, 22.585], [9.954, 6.44, 24.355], [2.979, 2.802, 20.701], [8.584, 2.946, 22.877], [3.338, 9.932, 22.883], [0.649, 9.687, 20.176], [9.401, 8.236, 20.245], [3.17, 9.963, 20.788], [9.997, 4.693, 22.392], [2.226, 8.18, 22.592], [7.47, 4.698, 22.598], [2.222, 4.681, 22.587], [0.453, 2.577, 20.141], [9.956, 2.941, 24.349], [6.001, 8.189, 23.991], [3.338, 2.933, 22.878], [6.116, 10.474, 20.594], [0.599, 6.771, 20.286], [5.342, 0.246, 16.901], [2.688, 9.97, 12.788], [5.928, 4.923, 13.292], [2.366, 4.758, 18.88], [6.435, 2.057, 11.514], [9.575, 10.173, 17.4], [8.43, 9.793, 20.811], [2.465, 5.737, 12.469], [8.221, 0.921, 18.343], [4.701, 7.842, 14.502], [8.948, 7.369, 14.727], [9.646, 6.119, 17.309], [5.611, 4.094, 11.414], [1.262, 9.926, 13.913], [9.722, 2.86, 14.332], [2.299, 5.184, 16.849], [6.599, 8.492, 15.313], [10.442, 1.705, 17.448]]}, "run_times": ["melt and quench of 2 cells with the learned potential PET-MAD, 64 runs (164 atoms): 3,334 to 6,077 s each on 4 vCPUs (AMD EPYC).", "r²SCAN relaxation, 127 runs (164 atoms): 115 to 1,108 s each on 16 vCPUs (AMD EPYC, Intel Xeon).", "HSE06 single point, 4 runs (164 atoms): 477 to 693 s each on 16 vCPUs (AMD EPYC)."]}